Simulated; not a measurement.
{"formula": "Cd2TeS", "space_group": "R3m", "property": "orbital make-up of the electronic states", "method": {"name": "r²SCAN+rVV10, with Löwdin's projections of the states", "program": "our DFT code", "known_error": "In our tests on 61 crystals, our DFT code and VASP agreed within 0.05 eV on a centre and 1 point on a share nine times in ten, but another choice of orbitals often changes a share by 10 to 60% of itself, and typically moves a centre by 0.1 eV, or by 0.3 for an early metal's d and 0.7 for a metal's p."}, "notes": ["Our DFT code projects the states on free atoms' orbitals, made orthogonal by Löwdin's method, and our own script averages over energy, so counts and shares are approximate.", "A shell's centre is the mean energy of the middle 80% of its filled states, over all its element's atoms, and its marks are the means around their 10% and 90% points. Its count includes its share of the bonds, so a formally empty shell has one too.", "In our tests against measurement (in arXiv:1505.05245 and arXiv:2007.11150), r²SCAN put the d states of Zn and Cd 1.6 to 3.2 eV too high.", "Energies are from the valence-band top, and states are counted down to −17 eV. A shell may have gaps between its marks, so its centre is a mean and needn't be a level. Weight in a distant band can pull a mark far out, and the centre too.", "The shares of the highest filled and the lowest empty state are means over any states that are degenerate with them. Those within 0.3 eV can differ, since a flatter band nearby can outweigh that state.", "These states are calculated without spin–orbit coupling, which would split Te 5p, and could mix or swap the make-up of the band edges.", "The remaining notes are on the crystal's structure and ground state.", "The ground state's two gaps alone don't show whether spin–orbit coupling has inverted the bands.", "With spin–orbit coupling a gap in r²SCAN+rVV10 is usually too narrow, unless the bands are inverted, so it needn't be nearer the real one than the gap without."], "caution": "Some of these results are doubtful; see the notes after them.", "values": {"filled_shells": {"Cd 4d": {"electrons_per_atom": 10.0, "centre_eV": -8.52, "lower_mark_eV": -8.8, "upper_mark_eV": -8.1}, "Te 5s": {"electrons_per_atom": 1.9, "centre_eV": -10.93, "lower_mark_eV": -11.4, "upper_mark_eV": -7.0}, "Te 5p": {"electrons_per_atom": 5.1, "centre_eV": -2.12, "lower_mark_eV": -4.8, "upper_mark_eV": -0.7}, "S 3p": {"electrons_per_atom": 5.2, "centre_eV": -2.98, "lower_mark_eV": -5.4, "upper_mark_eV": -1.6}}, "shares_within_0.3_eV_of_the_valence_band_top_percent": {"Te 5p": 89, "Cd 4d": 4, "S 3p": 3, "the rest": 3}, "shares_within_0.3_eV_of_the_conduction_band_bottom_percent": {"Te 5p": 8, "Te 5s": 6, "S 3p": 5, "Cd 4d": 1, "the rest": 79}, "shares_of_the_highest_filled_state_percent": {"Te 5p": 89, "S 3p": 5, "Cd 4d": 4, "the rest": 2}, "shares_of_the_lowest_empty_state_percent": {"Te 5s": 8, "Te 5p": 3, "the rest": 89}}, "structure": {"cell": {"a": 4.365, "c": 21.5}, "sites": [["Cd", "3a", 0, 0, 0], ["Cd", "3a", 0, 0, 0.4827], ["Te", "3a", 0, 0, 0.6138], ["S", "3a", 0, 0, 0.1175]], "relaxed_in": "r²SCAN+rVV10", "starting_structure": "a calculated one from the Alexandria database"}, "ground_state": {"method": "r²SCAN+rVV10", "program": "our DFT code", "energy_above_hull_meV_per_atom": 52, "magnetic_order": "none"}, "notes_on_the_results": {"notes": ["The rest of the states lies in shells that aren't named, such as most elements' outer s, or in no orbital, as between the atoms. At the conduction-band bottom it is so large that the named shells are a poor description. Most metals' empty p shells aren't projected on, so their neighbours' counts and shares take in part of that weight.", "The remaining notes are on the crystal's structure and ground state.", "Another structure of this formula, one from Alexandria in space group I-42d, lies 33 meV per atom below the crystal.", "In r²SCAN+rVV10, a gap as narrow as this crystal's is often half the real one, or less."]}, "run_times": {"this_property": ["Our DFT code, r²SCAN+rVV10 single point with density of states (4 atoms, 8×8×8 k-mesh, 15×15×15 k-mesh for the density of states): 17 s on 16 vCPUs (AMD EPYC)."]}}